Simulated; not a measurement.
{"formula": "BiSbTe3", "space_group": "P2/m", "property": "a dopant's or impurity's charge states, levels and formation energy", "of": {"defect": "Ba on Bi's site"}, "series": ["Guests on Bi's site in BiSbTe3 (P2/m)", "Ba on Bi's site in different crystals"], "results": {"r²SCAN+rVV10": {"method": {"name": "r²SCAN+rVV10 supercell at one k-point, searched from several starting structures in PBEsol, corrected for its size, and set against HSE06's band edges, with the energies of the states that are stable or nearly so from a larger supercell of 100 atoms at four k-points", "program": "VASP 6.6.1 for the supercells and the alignment of the band edges, and our DFT code for the host's permittivities, gap in HSE06 and competing phases, with our own scripts for the search, the relaxations and the size correction", "known_error": "As it's run here, 23 levels of single acceptors were 0.20 eV from measured ones on average, or 48% of their mean depth, and mostly too deep. It gave no value for 1 more, which may be the harder ones. For impurities of all sorts it missed our pass mark in Ge, since it lacked over a fifth of the levels and it often mistook the change from one guest to another: 29 levels were 24% of the gap off on average, and mostly too high. The tests of the method as it's run here weren't blind: the calculation, and our rules for which values count, were refined after results on those cases had been seen, though nothing was fitted to them. With earlier builds and no larger supercell, a blind test missed our pass mark on 15 acceptors, whose depths were 0.20 eV from measured ones on average (75% of the mean depth), and mostly too large. Formation energies were checked only for 8 interstitial 3d metals in Si, and were 0.43 eV (16%) from measured ones on average, and mostly too low.", "formation_energies": "They are VASP's, all lowered by 0.03 eV, which is our DFT code's difference from it on single points at a charge of −1, each with its own elements. That is because VASP's PAW files here are lighter."}, "values": {"host_band_gap_in_HSE06_eV": 0.6, "stable_charges": [0, -1], "transition_levels": [{"charges": "0/-1", "rests_on": "a hydrogen-like model with r²SCAN's band mass", "above_valence_band_eV": 0.0, "below_conduction_band_eV": 0.6, "kind": "shallow acceptor"}], "formation_energy_with_fermi_level_at_valence_band_top_eV": {"0": 1.16, "-1": 1.16}, "formation_energy_with_fermi_level_in_mid_gap_eV": 0.86, "growth_for_these_energies": {"favours_the_defect": "most", "chemical_potentials_from_elements_at_0_K_eV": {"Ba": -4.34, "Bi": -0.67}, "in_equilibrium_with": ["solid Bi₂Te₃ from the Materials Project", "solid BaBiTe₃ from OQMD"]}}, "bader_charges": {"method": "Bader's partition of r²SCAN+rVV10's density in our DFT code, on VASP's structures and spins, in units of e. They are usually much smaller than formal charges.", "by_the_cell's_charge": {"−1": {"guest": 1.34, "atom_that_it_replaces": 0.77, "nearest_neighbours": [{"element": "Te", "count": 6, "mean_charge": -0.63, "in_the_perfect_crystal": -0.5}]}}}, "second_code": {"method": "Our DFT code repeated the stable states in r²SCAN+rVV10 as single points on VASP's structures and spins, with its own PAW files and its own energies of the elements. It then searched each for a lower electronic state, with the spin free and the atoms held. The structures, the band edges, any change in a larger supercell and any hydrogen-like estimate are taken from the first calculation, so those aren't checked.", "formation_energy_from_the_elements_in_mid_gap": {"VASP_eV": -2.78, "dft_eV": -2.81, "difference_as_percent": -0.9}, "search_by_charge": {"−1": "It found no state more than 0.05 eV lower."}}}, "HSE06": {"method": {"name": "HSE06 supercell at one k-point, with the atoms relaxed from where r²SCAN+rVV10 left them after a search in PBEsol, and corrected for its size, with r²SCAN+rVV10's changes of energy in a larger supercell of 100 atoms at four k-points", "program": "Our DFT code, after the semilocal runs in VASP 6.6.1, with our own scripts for the search, the relaxations and the size correction", "known_error": "As it's run here, 22 levels of single acceptors were 0.12 eV from measured ones on average, or 29% of their mean depth. It gave no value for 2 more, which may be the harder ones. For impurities of all sorts it missed our pass mark in Ge, since it lacked over a fifth of the levels and it often mistook the change from one guest to another: 30 levels were 24% of the gap off on average, and mostly too high. The tests of the method as it's run here weren't blind: the calculation, and our rules for which values count, were refined after results on those cases had been seen, though nothing was fitted to them."}, "values": {"host_band_gap_eV": 0.63, "stable_charges": [0, -1], "transition_levels": [{"charges": "0/-1", "rests_on": "a hydrogen-like model with r²SCAN's band mass", "above_valence_band_eV": 0.0, "below_conduction_band_eV": 0.63, "kind": "shallow acceptor"}]}}, "DD-RSH-CAM": {"method": {"name": "DD-RSH-CAM supercell at one k-point, with the atoms relaxed from where r²SCAN+rVV10 left them after a search in PBEsol, and corrected for its size, with r²SCAN+rVV10's changes of energy in a larger supercell of 100 atoms at four k-points", "program": "Our DFT code, after the semilocal runs in VASP 6.6.1, with our own scripts for the search, the relaxations and the size correction", "known_error": "As it's run here, 20 levels of single acceptors were 0.53 eV from measured ones on average, or 122% of their mean depth, and mostly too deep. We count that as a miss. It gave no value for 4 more, which may be the harder ones. For impurities of all sorts it missed our pass mark in Ge, since it lacked over a fifth of the levels and it often mistook the change from one guest to another: 30 levels were 23% of the gap off on average, and mostly too high. The tests of the method as it's run here weren't blind: the calculation, and our rules for which values count, were refined after results on those cases had been seen, though nothing was fitted to them."}, "values": {"host_band_gap_eV": 0.47, "stable_charges": [0, -1], "transition_levels": [{"charges": "0/-1", "rests_on": "a hydrogen-like model with r²SCAN's band mass", "above_valence_band_eV": 0.0, "below_conduction_band_eV": 0.47, "kind": "shallow acceptor"}]}}}, "agreement": "The functionals r²SCAN+rVV10, HSE06 and DD-RSH-CAM agree that this defect can turn negative (an acceptor level), and that it is stable at a charge of 0 and −1. A level counts here however deep it is, and needn't dope the crystal. The one level that can be compared is (0/−1): r²SCAN+rVV10, HSE06 and DD-RSH-CAM make it shallow by the same hydrogen-like model, and differ by under 1% of the gap. These results aren't independent: the hybrids start from r²SCAN+rVV10's structures and spins, or from each other's, and try no other charge, and r²SCAN+rVV10 takes HSE06's band edges.", "formation_energy_from_the_elements_in_mid_gap": {"about": "The guest comes from its element at 0 K, and any atom that it replaces returns to its own, so no compound limits their chemical potentials. The Fermi level is in the middle of HSE06's gap, and each method has its own lowest charge there. The elements have r²SCAN's structures and magnetic orders in each method, but for weak moments and moves worth under 0.05 eV, and any change that r²SCAN found in a larger supercell is added in each. Unless it's noted otherwise, the r²SCAN and rev-vdW-DF2 values are VASP's, shifted by our DFT code's difference from it on single points in r²SCAN. The HSE06 value comes from the same code and supercells as its levels, with no dispersion forces. The rev-vdW-DF2 value comes from single points in VASP on r²SCAN's structures and spins, at each charge within 0.5 eV of the lowest in r²SCAN. HSE06's and rev-vdW-DF2's formation energies haven't been checked against measurements.", "r²SCAN+rVV10": {"program": "VASP, shifted towards our DFT code", "charge": -1, "energy_eV": -2.81}, "HSE06": {"program": "our DFT code", "charge": -1, "energy_eV": -2.75, "by_charge_with_fermi_level_at_valence_band_top_eV": {"−1": -2.43}}, "rev-vdW-DF2": {"program": "VASP, shifted towards our DFT code", "charge": -1, "energy_eV": -2.44}, "agreement": {"on_the_sign": "they agree", "spread_eV": 0.37, "spread_as_percent_of_the_mean_size": 14}}, "explaining_quantities": {"about": "These are for the first supercell, and the charges that came out stable, except those whose energy is only an estimate. Each functional relaxes from the last one's structure, and stops once it's predicted to gain under 8 meV more (16 in r²SCAN, after its first step), so distances may be a few hundredths of an Å off its own minimum, or still the last one's. One k-point can split bonds that should be equal, by as much as 6% for a soft centre in a narrow gap, and so a splitting of that size doesn't show a real distortion. A guest's move off its site may be false too. Orbitals are Kohn–Sham ones at the supercell's one k-point, which misses the band edges, and count from that functional's own valence-band top with no correction for the cell's charge, so they aren't transition levels. The nearest atoms needn't all be bonded.", "host_band_edges_on_r²SCAN+rVV10's_structure_with_the_mean_potentials_aligned": {"r²SCAN+rVV10": {"valence_band_top_eV": 0.0, "conduction_band_bottom_eV": 0.44}, "HSE06": {"valence_band_top_eV": -0.16, "conduction_band_bottom_eV": 0.44}}, "host_static_permittivity_in_r²SCAN_principal_values": [27.1, 157.0, 159.9], "r²SCAN+rVV10": {"moments_and_shares": "within VASP's atomic spheres", "nearest_atoms_of_the_replaced_atom_Å": {"Te": [3.05, 3.06, 3.09, 3.22, 3.22, 3.24]}, "by_charge": {"-1": {"no_atom_moved_in_this_functional": true, "nearest_atoms_Å": {"Te": [3.32, 3.34, 3.34, 3.38, 3.38, 3.38]}, "guest_off_its_site_Å": 0.1, "largest_move_of_a_host_atom_Å": 0.36, "the_cell's_moment_μB": 0, "highest_filled_orbital": {"eV": -0.2, "percent_on_the_guest": 0}, "lowest_empty_orbital": {"eV": 0.7, "percent_on_the_guest": 0}}}}, "HSE06": {"moments_and_shares": "Hirshfeld's and Voronoi's, in our DFT code", "nearest_atoms_of_the_replaced_atom_Å": {"Te": [3.04, 3.06, 3.08, 3.21, 3.21, 3.23]}, "by_charge": {"-1": {"nearest_atoms_Å": {"Te": [3.33, 3.34, 3.35, 3.37, 3.38, 3.39]}, "guest_off_its_site_Å": 0.11, "largest_move_of_a_host_atom_Å": 0.37, "the_cell's_moment_μB": 0, "highest_filled_orbital": {"eV": -0.2, "percent_on_the_guest": 1}, "lowest_empty_orbital": {"eV": 0.97, "percent_on_the_guest": 0}}}}, "DD-RSH-CAM": {"moments_and_shares": "Hirshfeld's and Voronoi's, in our DFT code", "nearest_atoms_of_the_replaced_atom_Å": {"Te": [3.05, 3.06, 3.09, 3.22, 3.22, 3.24]}, "by_charge": {"-1": {"nearest_atoms_Å": {"Te": [3.32, 3.33, 3.33, 3.37, 3.38, 3.38]}, "guest_off_its_site_Å": 0.1, "largest_move_of_a_host_atom_Å": 0.35, "the_cell's_moment_μB": 0, "highest_filled_orbital": {"eV": -0.22, "percent_on_the_guest": 1}, "lowest_empty_orbital": {"eV": 0.79, "percent_on_the_guest": 0}}}}}, "structure": {"host": {"relaxed_in": "r²SCAN+rVV10", "relaxed_by": "our DFT code", "cell": {"a": 7.526, "b": 4.339, "c": 10.692, "beta": 103.61}, "sites": [["Bi", "2m", 0.3967, 0, 0.1951], ["Sb", "2n", 0.1013, 0.5, 0.8084], ["Te", "1a", 0, 0, 0], ["Te", "1e", 0.5, 0.5, 0], ["Te", "2m", 0.2064, 0, 0.646], ["Te", "2n", 0.2771, 0.5, 0.3604]], "starting_structure": "an ordered model of a disordered alloy, made by putting other elements into a structure from the Materials Project or the Crystallography Open Database and relaxing it with the learned potential PET-OMat"}, "defect_in_r²SCAN+rVV10": {"supercell_vectors_Å": [[-7.526, 8.678, 0.004], [5.016, 4.339, 10.388], [2.51, 8.678, -10.393]], "the_16_nearest_atoms_from_the_guest_by_charge_Å": {"-1": [["Te", -1.43, -2.44, 1.73], ["Te", -1.4, 2.4, 1.84], ["Te", 2.93, -0.02, 1.62], ["Te", -2.59, -0.08, -2.16], ["Te", 1.35, 2.2, -2.18], ["Te", 1.28, -2.25, -2.17], ["Bi", 0.0, 4.3, -0.04], ["Sb", -3.71, 2.19, -0.05], ["Sb", -3.72, -2.24, -0.1], ["Bi", -0.04, -4.37, -0.09], ["Sb", 3.86, 2.13, -0.12], ["Sb", 3.85, -2.17, -0.12], ["Sb", -1.25, 2.12, -4.12], ["Sb", -1.24, -2.22, -4.13], ["Bi", 2.53, -0.04, -4.14], ["Te", 1.3, 2.12, 4.47]]}}}, "notes": {"on all the methods": ["Charges from +1 to −1 were calculated, in a supercell of 50 atoms whose images lie 11.5 Å apart. There, at one mean-value k-point, away from Γ, VASP relaxed 26 defect structures with PBEsol, and then, with r²SCAN+rVV10, the best at each charge that the defect held. A relaxation stops, often at its first step in the second functional, once it is predicted to gain under 4 meV more in the first or 8 meV in the second (16 after its first step), and that gain is counted. One that runs out of steps may have up to 50 meV left. The size correction (after Kumagai and Oba) uses a static permittivity of 27 to 160 by axis. Across a direct gap of only 0.47 eV that permittivity may be too large, and so the correction too small. It may also be unconverged. Of the structures in PBEsol, 4 began from random distortions, at a charge of −1. Where PBEsol left other forms near the best there, the lowest few were relaxed in r²SCAN+rVV10 too. Last, one in PBEsol began from the best structure of a nearby charge. That stage found no clearly lower state that is counted.", "Only the nearest neighbours are listed, so longer bonds may be left out.", "Every value leaves out spin–orbit coupling, which in r²SCAN+rVV10 narrows the host's gap by 0.35 eV (78%).", "The host was relaxed with its symmetry kept. On a coarser k-mesh that both codes took, VASP's gap with the supercell's PAW files differs from our DFT code's in HSE06 by −0.069 eV (−11.4%), and in DD-RSH-CAM by −0.055 eV (−11.9%). The conduction-band bottom is set by our DFT code's gap, so depths below it from VASP's cells would change by as much against VASP's own.", "DD-RSH-CAM's share of exact exchange comes from the electronic permittivity in r²SCAN, and wasn't made self-consistent. Fitted to the screening in the random-phase approximation on r²SCAN's bands, its inverse range is 1.17 Å⁻¹.", "Spin–orbit coupling closes the host's gap in r²SCAN, or nearly does, and may invert its bands, so that gap's change may understate how far the edges move.", "The search can still miss a lower structure. In 91 settled defects of a random sample, twelve further random starting structures at each charge that they held lowered the least energy at some Fermi level by over 0.1 eV in 11, in r²SCAN's first supercell. The median of those falls was 0.4 eV (17% of the gap), and the largest 1.9 eV. Counting unstable charges too, 27 of 424 states fell by over 0.1 eV. This record's values include no such further random structures.", "To scale any error here, 0.1 eV is 17% of this crystal's gap in HSE06. The tests and other runs of ours that the methods' notes cite mostly used earlier builds of the programs."], "on r²SCAN+rVV10": ["Aligned by the mean electrostatic potential, HSE06's valence-band top lies 0.16 eV below r²SCAN+rVV10's, and its conduction-band bottom 0.01 eV above r²SCAN+rVV10's, whose gap is 0.44 eV with the supercell's settings. Unless it is said below, a deep level stays put while those edges move, so its depth changes by that edge's shift.", "With r²SCAN+rVV10, VASP also relaxed the states that are stable or nearly so in a larger supercell, of 100 atoms whose images lie 15.1 Å apart, and corrected them likewise. That changed their energies by +0.06 eV at −1. In that cell they and the perfect crystal were last relaxed with four k-points in place of one, which by itself changed their energies by up to 0.02 eV. The results include those changes, while the structures are the first cell's. Any other charge takes the change of the nearest one that was repeated. Counting from the valence-band top, the first cell alone gave (0/−1) shallow, under 0.01 eV from the valence-band top by a hydrogen-like model.", "The level (0/−1) is shallow: no deeper state of its hole was found by a search that began in PBEsol, and a hydrogen-like model with a calculated band mass of 0.17 free-electron masses binds it by under 0.01 eV.", "At a charge of −1, it has 6 Te at 3.32 to 3.38 Å, where Bi had 6 Te at 3.06 to 3.23 Å.", "These energies put the crystal 2 meV per atom above its competing phases of other formulas, which is within the functional's error, so it is taken as level with them, which narrows the chemical potentials' range or fixes them.", "With the Fermi level at the valence-band top, the formation energy is 2.56 eV at a charge of +1. By these runs that charge is never stable, and in a larger cell the defect may not keep it.", "The chemical potentials rest on energies at 0 K in r²SCAN+rVV10, by our DFT code, of the elements, the host and any competing phases, each relaxed within its symmetry and searched for lower magnetic states in small cells. Those phases were picked from lists of known and predicted crystals by earlier calculations and learned potentials' estimates, so one may have been missed. Unmeasured cells that seem to be only the host with a little of the guest weren't counted.", "The formation energy depends only on the difference between the two chemical potentials, and other pairs may give the same.", "The potentials depend on a compound of which our lists have no measured structure. If it isn't really so stable, the defect would usually cost less."], "on HSE06": ["Our DFT code then relaxed the perfect cell and three of the defect's structures in HSE06, on the same lattice but without dispersion forces. The perfect cell's atoms moved by up to 0.05 Å, which gained 0.05 eV, and the defect's structures were given the same moves beforehand. The valence-band top and the gap of 0.63 eV are HSE06's by our DFT code for the crystal's own cell, whose atoms were relaxed likewise, but on a k-mesh and with its symmetry kept. That widened the gap by 0.03 eV.", "At each structure's end our DFT code searched for a lower electronic state, with the net spin free. The atoms were held in that search, so it can miss a state that is lower only once they have moved. For the states that count it found none more than 0.03 eV lower.", "With r²SCAN+rVV10, VASP also relaxed the states that are stable or nearly so in a larger supercell, of 100 atoms whose images lie 15.1 Å apart, and corrected them likewise. That changed their energies by +0.06 eV at −1. In that cell they and the perfect crystal were last relaxed with four k-points in place of one, which by itself changed their energies by up to 0.02 eV. HSE06 wasn't run in that cell, and its energies at those charges are given the same changes. Any other charge takes the change of the nearest one that was repeated.", "As the Fermi level rises through the gap, the defect's charge goes from 0 to −1. (0/−1) is shallow: no deeper state of its hole was found, and a hydrogen-like model with a calculated band mass of 0.17 free-electron masses binds it by under 0.01 eV. No positive state was found to be stable in the gap.", "Counting from the valence-band top, the study from r²SCAN+rVV10's energies, in HSE06's gap of 0.60 eV on r²SCAN's structure, has (0/−1) shallow, under 0.01 eV from the valence-band top by a hydrogen-like model.", "At a charge of −1, it has 6 Te at 3.33 to 3.39 Å, where Bi had 6 Te at 3.06 to 3.22 Å.", "In HSE06 some of the charge is in a band at a charge of 0, so that state is left out.", "The defect's own relaxation in HSE06 gained 0.05 eV at +1 and 0.01 eV at −1.", "These further numbers aren't settled. A state at a charge of 0 isn't counted, since some of the charge is in a band. If it is counted, then by HSE06's own states, at +1, 0 and −1, (0/−1) lies 0.09 eV inside the valence band. The energy of so spread a hole depends on the cell. At its one k-point, the perfect crystal's highest filled level lies 0.21 eV below the valence-band top, and the hole gains up to 0.08 eV by exchange with itself.", "A shallow level's depth isn't the hybrid's own, since the model takes the mass and permittivity that the study in r²SCAN used."], "on DD-RSH-CAM": ["Our DFT code then relaxed the perfect cell and three of the defect's structures in DD-RSH-CAM, on the same lattice but without dispersion forces. The perfect cell's atoms moved by up to 0.02 Å, which gained 0.00 eV, and the defect's structures were given the same moves beforehand. The valence-band top and the gap of 0.47 eV are DD-RSH-CAM's by our DFT code for the crystal's own cell, whose atoms were relaxed likewise, but on a k-mesh and with its symmetry kept. That widened the gap by 0.01 eV. DD-RSH-CAM's share of exact exchange falls from 100% at short range to 3% at long range, which is the inverse of the crystal's electronic permittivity, and is half way between at 0.4 Å.", "At each structure's end our DFT code searched for a lower electronic state, with the net spin free. The atoms were held in that search, so it can miss a state that is lower only once they have moved. For the states that count it found none more than 0.03 eV lower.", "With r²SCAN+rVV10, VASP also relaxed the states that are stable or nearly so in a larger supercell, of 100 atoms whose images lie 15.1 Å apart, and corrected them likewise. That changed their energies by +0.06 eV at −1. In that cell they and the perfect crystal were last relaxed with four k-points in place of one, which by itself changed their energies by up to 0.02 eV. DD-RSH-CAM wasn't run in that cell, and its energies at those charges are given the same changes. Any other charge takes the change of the nearest one that was repeated.", "As the Fermi level rises through the gap, the defect's charge goes from 0 to −1. (0/−1) is shallow: no deeper state of its hole was found, and a hydrogen-like model with a calculated band mass of 0.17 free-electron masses binds it by under 0.01 eV. No positive state was found to be stable in the gap.", "Counting from the valence-band top, the study from r²SCAN+rVV10's energies, in HSE06's gap of 0.6 eV, has (0/−1) shallow, under 0.01 eV from the valence-band top by a hydrogen-like model.", "At a charge of −1, it has 6 Te at 3.32 to 3.38 Å, where Bi had 6 Te at 3.06 to 3.23 Å.", "In DD-RSH-CAM some of the charge is in a band at a charge of 0, so that state is left out.", "The defect's own relaxation in DD-RSH-CAM gained 0.02 eV at +1 and 0.01 eV at −1.", "These further numbers aren't settled. A state at a charge of 0 isn't counted, since some of the charge is in a band. If it is counted, then by DD-RSH-CAM's own states, at +1, 0 and −1, (0/−1) lies 0.13 eV inside the valence band. The energy of so spread a hole depends on the cell. At its one k-point, the perfect crystal's highest filled level lies 0.23 eV below the valence-band top, and the hole gains up to 0.06 eV by exchange with itself.", "A shallow level's depth isn't the hybrid's own, since the model takes the mass and permittivity that the study in r²SCAN used."]}, "run_times": ["HSE06 single point, with a search for lower states, in our DFT code (50 atoms): 13 s on one H100.", "HSE06 relaxation, with a search for lower states, in our DFT code, 4 runs (50 atoms): 161 to 841 s each on 8 vCPUs (AMD EPYC, Intel Xeon).", "HSE06 band edges of the host in our DFT code (10 atoms): 12 s on 16 vCPUs (AMD EPYC).", "HSE06 relaxation of the host's own cell in our DFT code (10 atoms): 47 s on 8 vCPUs (AMD EPYC).", "HSE06 band edges of the host in our DFT code (10 atoms): 24 s on 8 vCPUs (AMD EPYC).", "DD-RSH-CAM single point, with a search for lower states, in our DFT code (50 atoms): 219 s on 8 vCPUs (AMD EPYC).", "DD-RSH-CAM relaxation, with a search for lower states, in our DFT code, 4 runs (50 atoms): 155 to 1,622 s each on 8 vCPUs (AMD EPYC, Intel Xeon).", "DD-RSH-CAM band edges of the host in our DFT code (10 atoms): 14 s on 16 vCPUs (AMD EPYC).", "DD-RSH-CAM relaxation of the host's own cell in our DFT code (10 atoms): 58 s on 8 vCPUs (AMD EPYC).", "DD-RSH-CAM band edges of the host in our DFT code (10 atoms): 74 s on 8 vCPUs (Intel Xeon).", "HSE06 single point of a reference in our DFT code, 2 runs (1 to 2 atoms): 9 to 16 s each on 8 vCPUs (AMD EPYC).", "r²SCAN+rVV10 single point, with a search for lower states, in our DFT code, 2 runs (50 atoms): 67 to 138 s each on 8 vCPUs (AMD EPYC, Intel Xeon).", "r²SCAN+rVV10 single point of a reference in our DFT code, 2 runs (1 to 2 atoms): 3 to 6 s each on 8 vCPUs (AMD EPYC, Intel Xeon)."]}